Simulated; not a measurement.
{"formula": "Na5Co2O5", "space_group": "C2/c", "property": "Bader charges", "method": {"name": "r²SCAN+U (U = 2.3 eV on Co), with Bader's analysis of the density", "program": "our DFT code", "known_error": "In our tests on over 100 crystals, our DFT code's and VASP's mean charges of an element differed by 0.01 e in the median, and by about 0.3 e at most, in perchlorates, where our DFT code's match a calculation with all the electrons."}, "notes": ["Sites are numbered by element in the order of the structure's list, and are given only where an element's atoms differ by 0.05 e or more.", "A Bader charge is not an oxidation state: in a salt it's usually smaller, and in an alloy it also counts how the atoms share the space.", "Our own script averages the atoms' charges, and gives any maximum of the density on a bond between two like atoms of a non-metal or metalloid to those atoms.", "The remaining notes are on the crystal's structure and ground state.", "In our tests on oxides, the gap in r²SCAN with a U missed measured ones by 0.5 eV on average, and was about as often too wide as too narrow.", "r²SCAN+U can choose the wrong magnetic order, or give one to a crystal that really has none."], "structure": {"cell": {"a": 14.818, "b": 8.037, "c": 11.397, "beta": 105.24}, "sites": [["Na", "8f", 0.0125, 0.1104, 0.1243], ["Na", "8f", 0.1054, 0.1695, 0.789], ["Na", "8f", 0.106, 0.4049, 0.3111], ["Na", "8f", 0.162, 0.3322, 0.0374], ["Na", "8f", 0.1983, 0.0927, 0.5162], ["Co", "8f", 0.0509, 0.3637, 0.5567], ["Co", "8f", 0.2362, 0.1215, 0.269], ["O", "8f", 0.0046, 0.179, 0.9103], ["O", "8f", 0.0217, 0.4181, 0.108], ["O", "8f", 0.1255, 0.1122, 0.3093], ["O", "8f", 0.176, 0.3693, 0.5691], ["O", "8f", 0.2225, 0.37, 0.8666]], "relaxed_in": "r²SCAN+U (U = 2.3 eV on Co)", "starting_structure": "a calculated one from the Materials Project"}, "values": {"mean_charges_e": {"Na": 0.86, "Co": 1.24, "O": -1.36}, "charges_of_unlike_sites_e": {"Co1": 1.48, "Co2": 1.01, "O1": -1.34, "O2": -1.32, "O3": -1.4, "O4": -1.32, "O5": -1.41}, "mean_basin_volumes_Å3": {"Na": 8.9, "Co": 14.0, "O": 18.3}}, "ground_state": {"method": "r²SCAN+U", "program": "our DFT code", "energy_above_hull_meV_per_atom": 4, "magnetic_order": "antiferromagnetic"}, "run_times": {"this_property": ["Our DFT code, r²SCAN+U single point with Bader charges (48 atoms, 72 k-points, spin-polarised): 3.7 min on 16 vCPUs (AMD EPYC)."]}}